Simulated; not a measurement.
{"formula": "Cu7Ag", "space_group": "Cmmm", "property": "Bader charges", "method": {"name": "r²SCAN, with Bader's analysis of the density", "program": "our DFT code", "known_error": "In our tests on over 100 crystals, our DFT code's and VASP's mean charges of an element differed by 0.01 e in the median, and by about 0.3 e at most, in perchlorates, where our DFT code's match a calculation with all the electrons."}, "notes": ["A Bader charge is not an oxidation state: in a salt it's usually smaller, and in an alloy it also counts how the atoms share the space.", "Our own script averages the atoms' charges, and gives any maximum of the density on a bond between two like atoms of a non-metal or metalloid to those atoms.", "Electrons between the atoms, as in an electride, count as an atom's unless the density has a maximum there."], "values": {"mean_charges_e": {"Cu": 0.02, "Ag": -0.12}, "mean_basin_volumes_Å3": {"Cu": 11.8, "Ag": 15.2}}, "structure": {"cell": {"a": 5.258, "b": 14.153, "c": 2.625}, "sites": [["Cu", "2a", 0, 0, 0], ["Cu", "4i", 0, 0.254, 0], ["Cu", "8q", 0.2368, 0.1312, 0.5], ["Ag", "2b", 0.5, 0, 0]], "relaxed_in": "r²SCAN", "starting_structure": "a calculated one from the Open Quantum Materials Database"}, "ground_state": {"method": "r²SCAN", "program": "our DFT code", "energy_above_hull_meV_per_atom": 57, "magnetic_order": "none"}, "notes_on_the_results": {"notes": ["The remaining notes are on the crystal's structure and ground state.", "Another structure of this formula, one from OQMD in space group Pmmm, lies 6 meV per atom below the crystal."]}, "run_times": {"this_property": ["Our DFT code, r²SCAN single point with Bader charges (8 atoms, 880 k-points): 37 s on 4 vCPUs (AMD EPYC)."]}}